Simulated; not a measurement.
{"formula": "Y5Ge3C", "space_group": "P6_3/mcm", "property": "surface energy and work function", "of": {"face": "(1 0 -1 2)", "terminations": ["Ge, with Y at 0.57 Å beneath it as cut", "C, with Ge at 0.27 Å beneath it as cut"]}, "method": {"name": "r²SCAN on a slab", "program": "dft", "known_error": "In our r²SCAN tests, work functions were 0.2 eV too low on average and up to 0.7 (37 faces of 16 crystals), and five elements' mean surface energies within 21% of measurement; compounds' are untested."}, "notes": ["The surface stress is rough: in our test on one face of a metal, it went from 0.8 to 1.9 N/m with the mesh and the thickness.", "The cut breaks 20.5 Y–Ge (3.04 to 3.64 Å), 4.4 Y–C (2.48 Å) and 2.9 Y–Y (3.26 Å) bonds per nm², for the two new faces together.", "The slab's two sides differ, so its energy and stress are their means, and any pair of numbers is in the order of the terminations.", "The slab is bare and stoichiometric. A learned potential (PET-OMat) chose its cut and starting positions, from which r²SCAN relaxed it, with its middle held. A reconstruction may have been missed, and no other thickness was tried."], "caution": "Some of these results are doubtful; see the notes after them.", "values": {"mean_surface_energy_J_per_m2": 1.03, "work_function_eV": [3.55, 2.94], "mean_tensile_surface_stress_averaged_over_directions_N_per_m": 0.0, "outer_atoms_move_out_from_slab_middle_A": [{"Ge": -0.21}, {"C": -2.08}]}, "structure": {"cell": {"a": 8.479, "c": 6.523}, "sites": [["Y", "4d", "1/3", "2/3", 0], ["Y", "6g", 0.2205, 0, 0.25], ["Ge", "6g", 0.5892, 0, 0.25], ["C", "2b", 0, 0, 0]], "relaxed_in": "r²SCAN", "starting_structure": "a calculated one from the Materials Project", "slab": {"atoms": 72, "thickness_A": 11.9, "surface_cell": {"a": 8.48, "b": 16.07, "gamma": 90.0}}}, "ground_state": {"method": "r²SCAN", "program": "dft", "energy_above_hull_meV_per_atom": 34, "magnetic_order": "none"}, "notes_on_the_results": {"notes": ["Relaxing forms new C–C bonds of 1.32 Å.", "It moves C atoms by up to 2.7 Å, so the values are of a face that has rearranged, and may no longer end as it was cut.", "Another cut of this face gives 1.08 J/m²."]}, "run_times": {"this_property": ["The learned potential PET-OMat, first guess at the structure, which DFT may not use (18 atoms): 16 s on 4 vCPUs (AMD EPYC).", "The learned potential PET-OMat, screening and relaxations of candidate slabs, 3 runs (at most 112 atoms): from 3.0 min (1 face) to 5.7 min (12 faces) on 16 vCPUs, summing to 12 min.", "r²SCAN relaxation in a fixed cell, 2 runs (72 atoms, 15 k-points, cell with vacuum): 3.7 min (9 steps) and 6.6 min (6 steps) on 16 vCPUs.", "r²SCAN single point, 2 runs: 7 s (18 atoms, 616 k-points) and 8 s (72 atoms, 28 k-points, cell with vacuum) on one H100 GPU.", "r²SCAN single point (72 atoms, 28 k-points, cell with vacuum): 2.7 min on 16 vCPUs (AMD EPYC).", "r²SCAN single point (36 atoms, 280 k-points): 3.9 min on 4 vCPUs (AMD EPYC 9R45).", "r²SCAN relaxation in a fixed cell, 2 runs (cell with vacuum): 43 s (36 atoms, 30 k-points, 4 steps) and 2.2 min (72 atoms, 15 k-points, 9 steps) on 16 vCPUs (AMD EPYC).", "r²SCAN single point, 3 runs: from 39 s (36 atoms, 63 k-points, cell with vacuum) to 1.7 min (72 atoms, 28 k-points, cell with vacuum) on 16 vCPUs (AMD EPYC), summing to 3.0 min.", "Together these used 8.6 vCPU-hours and 15 s of an H100.", "These runs were for 4 cuts of its faces together."]}}